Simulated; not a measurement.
{"material": "amorphous Ge₁₁Se₈₉", "nominal_atomic_percent": {"Ge": 11.0, "Se": 89.0}, "how_its_cells_were_made": "A learned potential (a NEP) cooled 6 melts of about 100 atoms (starting temperature 1200 K) at 0.7 K/ps, under 0.3 GPa, and another, PET-MAD, annealed them. VASP, in r²SCAN+rVV10 without spin, then relaxed each glass's atoms and volume at 0 K. The melts were cooled under a load, which was chosen to bring six trial glasses near their measured densities. So fast a quench leaves more disorder than a real glass has, and the composition may really crystallise or unmix.", "cell": "Number 5 of 6. One cell's values scatter about the glass's.", "atoms_in_the_cell": {"Ge": 11, "Se": 89}, "structure": {"method": "A learned potential's quench, last relaxed in r²SCAN+rVV10 by our DFT code.", "cubic_cell_side_angstrom": 14.446, "positions_angstrom": {"Ge": [[1.35, 1.22, 13.34], [1.66, 8.95, 12.59], [2.43, 12.49, 11.96], [3.28, 7.55, 4.62], [0.06, 8.79, 9.37], [1.22, 0.56, 4.91], [4.94, 4.65, 6.01], [9.32, 13.11, 6.65], [5.79, 8.02, 6.98], [1.65, 10.39, 3.48], [0.82, 12.42, 9.32]], "Se": [[6.93, 0.92, 11.71], [6.54, 1.95, 0.96], [8.43, 5.42, 10.74], [11.08, 8.46, 5.35], [0.12, 12.26, 11.58], [14.05, 0.14, 0.07], [2.11, 8.21, 10.38], [3.16, 12.71, 9.69], [2.04, 7.23, 14.18], [7.51, 6.95, 2.04], [14.35, 5.21, 9.03], [8.43, 13.76, 0.93], [9.34, 4.28, 6.23], [11.73, 0.89, 11.47], [11.45, 12.27, 1.45], [8.58, 0.18, 10.17], [9.89, 3.66, 0.94], [10.5, 5.6, 7.71], [1.67, 0.76, 7.28], [10.9, 12.93, 8.45], [4.3, 7.58, 0.26], [3.44, 8.3, 6.87], [6.47, 5.8, 7.4], [5.58, 3.58, 9.69], [3.28, 10.61, 13.15], [6.01, 2.67, 5.25], [1.92, 3.13, 0.18], [1.08, 6.88, 4.11], [1.3, 2.88, 4.34], [10.79, 4.22, 4.27], [11.46, 1.32, 6.44], [10.17, 6.94, 11.16], [13.75, 8.93, 13.0], [10.14, 10.79, 9.11], [3.71, 9.27, 3.03], [12.81, 5.07, 5.02], [5.74, 13.76, 6.14], [3.02, 13.83, 3.87], [0.64, 11.06, 1.43], [7.68, 4.74, 12.84], [5.37, 6.86, 12.7], [9.09, 8.46, 1.09], [13.71, 13.71, 4.4], [12.43, 6.89, 1.74], [7.34, 11.9, 0.05], [13.8, 7.15, 7.8], [14.2, 14.21, 8.17], [10.2, 11.91, 4.78], [6.42, 11.7, 3.22], [10.73, 7.2, 0.04], [8.17, 2.57, 2.41], [0.15, 8.95, 4.69], [6.86, 9.31, 8.67], [11.78, 10.6, 5.96], [5.29, 12.16, 1.2], [4.53, 5.68, 3.92], [6.62, 8.77, 12.2], [0.29, 10.61, 7.87], [10.19, 1.84, 9.88], [13.35, 2.6, 11.32], [5.67, 1.42, 7.28], [8.06, 6.95, 4.29], [1.03, 1.65, 11.02], [12.3, 1.76, 0.43], [2.27, 12.0, 5.16], [2.94, 4.13, 7.2], [13.92, 5.91, 11.23], [14.21, 3.5, 6.06], [10.25, 10.51, 12.88], [7.01, 8.91, 5.12], [3.96, 3.72, 13.5], [12.78, 9.42, 10.92], [7.15, 12.37, 7.38], [13.81, 5.28, 0.8], [3.56, 4.68, 9.41], [5.34, 4.07, 0.86], [11.76, 5.29, 11.88], [5.44, 9.82, 10.48], [8.91, 11.19, 11.1], [7.68, 13.65, 3.29], [12.17, 1.01, 4.19], [13.34, 3.23, 1.93], [9.27, 2.98, 13.31], [5.06, 1.34, 10.39], [9.73, 7.76, 7.16], [3.21, 14.18, 13.44], [9.15, 1.0, 6.25], [11.59, 12.37, 13.55], [12.85, 10.46, 1.96]]}}, "density": {"method": "The volume that VASP's r²SCAN+rVV10 gave after the learned potential's quench.", "known_error": "It was about 4% under the measured density in 32 chalcogenide glasses and films.", "g_per_cm3": 4.31}, "thermal_conductivity": {"method": "Calculated by the harmonic theory of Allen and Feldman, in r²SCAN+rVV10 without spin, by our plane-wave PAW DFT code. That relaxed the cell's atoms again at its volume, to 0.003 eV/Å, and found its force constants by perturbation theory, at 300 eV and Γ. They were interpolated to 4×4×4 wavevectors, with the long-ranged forces of the Born charges. A mode's diffusivity sums its couplings to the others by the heat flux, and we gave that sum's delta function a Gaussian's standard deviation of 0.36 meV, which is four spacings of the lower half of the modes. The modes have Bose–Einstein statistics, and the structure is frozen at every temperature. Anharmonicity, the long free paths of sound waves, any electrons' heat and a film's interfaces are left out.", "known_error": "It usually reads low, and it failed its check on changes. For about 35 chalcogenide glasses and films at room temperature, it gave a median of about 0.75 of the measured value, and 0.6 to 1.15 for eight in ten. Most bulk selenides read about 0.7, as did Ge₂Sb₂Te₅, the best-measured film, while one laboratory's films and two Te-rich glasses mostly read high. It followed the changes among bulk Ge–Ga–Se glasses, but among like tellurides it did worse than assuming none. Other temperatures are unchecked, and many such glasses soften or crystallise below 600 K.", "at_300_k_w_per_m_k": 0.136, "along_x_y_and_z_at_300_k_w_per_m_k": [0.139, 0.15, 0.117], "by_temperature_w_per_m_k": {"100 K": 0.125, "150 K": 0.131, "200 K": 0.134, "250 K": 0.135, "300 K": 0.136, "400 K": 0.136, "500 K": 0.137, "600 K": 0.137}}, "dielectric_response": {"method": "Perturbation theory in r²SCAN+rVV10 by our DFT code, on one shifted k-point, with the ions' part from the harmonic modes at Γ. One soft mode can dominate that part in a cell.", "known_error": "These weren't checked against measurements, and defect levels in a quenched cell's gap can inflate them. In 99 chalcogenide cells the electronic constant was a median 6% above that of a method in VASP, and the static one 9%.", "electronic_dielectric_constant": 7.01, "static_dielectric_constant": 8.48, "mean_born_charges_e": {"Ge": 2.42, "Se": -0.3}}, "run_times": ["r²SCAN+rVV10 relaxation, perturbation theory with a field and Allen–Feldman sums in our DFT code (100 atoms): 1,183 s on 16 vCPUs (AMD EPYC)."]}